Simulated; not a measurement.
{"material": "ZrO2 with Sr on 3.12% of the cation sites and Mo on 3.12% of the cation sites, stress-free", "series": ["Fluorite oxides with 1 Sr on cation sites and 1 Mo on cation sites, in a cell of 32 formula units, stress-free: the host changes", "ZrO2 with 1 X on cation sites and 1 Mo on cation sites, in a cell of 32 formula units, stress-free: the element X changes", "ZrO2 with n Sr on cation sites and n Mo on cation sites, in a cell of 32 formula units, stress-free: the number n changes"], "method": "Plane-wave PAW DFT in our DFT code, with static nuclei, in a neutral periodic cell of 32 formula units, Zr30SrMoO64. Structures were searched with the learned potential PET-MAD, which also proposed the steps, and relaxed on r²SCAN+rVV10's forces at the k-point (¼, ¼, ¼). Values in r²SCAN, PBEsol and LDA are each relaxed again in that functional, on its own lattice, and HSE06's are single points on the r²SCAN+rVV10 structures. Energies, gaps and charges are taken on four k-points that include Γ, after a search for lower electronic states, which also tries spin in the main method, and in the others if the gap is narrow. A gap is between the last filled and the first empty level there, a defect's included. The smooth cutoff is centred at 570 eV, or 510 eV in HSE06. The cell's edges are free and its angles held, but for the monoclinic phase's own. The polar phase's long axis is a, its polar and spacer layers alternate along b, and its polar axis is c. Space groups are those of the pure oxides. Each phase was tested for a plateau by relaxing its atoms further, towards 0.001 eV/Å, and then its cell if they moved, and any fall of over 0.5 meV per formula unit was kept. The cations are in one fixed quasi-random arrangement. Coordinations are Hoppe's effective ones, with their weighted bond lengths. The search for the tetragonal phase leans against forms in which Hf and Zr lose their eighth bond, and of two searches for a sevenfold phase, one that keeps it whole is preferred to one that half collapses. Two cells' levels are lined up by the mean electrostatic potential at their O atoms. There is no vibrational, surface or interface energy.", "known_errors": ["The checks against measurements give mean differences, for r²SCAN+rVV10 unless another method is named. Our marks were set beforehand. A value's is in brackets, and changes between compositions or stresses have to be within 50% of their size, with 80% going the right way.", "The polar phase's lattice constants, against measured ones of HfO2 with Ce, Y or Zr and of ZrO2: 0.6% off on 16 values (mark 1%). This met our marks.", "The HSE06 gap, against a film of Hf0.5Zr0.5O2: 6% too high on 1 value (mark 10%). This met our marks.", "The tetragonal phase's energy over the monoclinic's at 0 K, against the heats of that change in hot HfO2 and ZrO2: 28% too high on 2 values (mark 30%); the change is 98% off. This missed our marks.", "Whether the dopants with which one lab found a high remanent polarisation (Y, La, Sr, Ba, Nd, Sm and Er) favour polar over monoclinic HfO2, at 6.25%, more than those with a low one (Al, Ga, In, Mg, Co and Ni): 42 of 42 pairs go the right way. This met our marks. The order within either group wasn't tested.", "Which way HfO2's phases move with more Y, Sr, Ba, Mg or Ce, against experiment: 5 of 6 go the right way. This met our marks. The wrong one is Mg's.", "Other dopants weren't checked, nor the effects of vacancies or strain.", "VASP's r²SCAN+rVV10 differs by 6% on 23 energies (of 36 meV per formula unit on average).", "In undoped crystals, on 33 energies (of 47 meV per formula unit on average), the differences from the RPA are 6% for r²SCAN+rVV10, 33% for r²SCAN, 13% for PBEsol, 35% for LDA and 50% for HSE06.", "A doped cell's stress-free phases are searched twice, the second time harder. So a lower form may remain.", "Another quasi-random arrangement of the dopants changed 84 energies between phases by 24% on average, and 28 meV per formula unit at most."], "energy_over_the_polar_phase_meV_per_formula_unit": {"monoclinic (P2₁/c)": {"r²SCAN+rVV10": -24.9, "r²SCAN": -38.5, "PBEsol": -42.8, "LDA": -31.2, "HSE06": -48.3, "methods_agree_on_the_sign": "yes"}, "antipolar orthorhombic (Pbca)": {"r²SCAN+rVV10": -15.3, "r²SCAN": -9.7, "PBEsol": -12.7, "LDA": -15.9, "HSE06": -6.2, "methods_agree_on_the_sign": "yes"}, "tetragonal (P4₂/nmc)": {"r²SCAN+rVV10": -0.5, "r²SCAN": 2.2, "PBEsol": 1.9, "LDA": -10.4, "HSE06": 1.2, "methods_agree_on_the_sign": "no"}}, "lowest_of_these": {"r²SCAN+rVV10": "monoclinic", "r²SCAN": "monoclinic", "PBEsol": "monoclinic", "LDA": "monoclinic", "HSE06": "monoclinic"}, "r²SCAN+rVV10_over_the_polar_phase_in_two_other_quasi_random_arrangements_searched_once_meV_per_formula_unit": [{"monoclinic": -28.3, "antipolar": -16.7, "tetragonal": -10.6}, {"monoclinic": -29.8, "antipolar": -11.4, "tetragonal": -1.8}], "changes": {"from": "ZrO2, stress-free", "the monoclinic (P2₁/c) phase's energy over the polar phase's, in meV per formula unit": {"r²SCAN+rVV10": 9.3, "r²SCAN": 11.9, "PBEsol": 9.9, "LDA": 8.3, "HSE06": 14.4, "methods_agree_on_the_sign": "yes"}, "the antipolar orthorhombic (Pbca) phase's energy over the polar phase's, in meV per formula unit": {"r²SCAN+rVV10": -1.5, "r²SCAN": 0.3, "PBEsol": -1.5, "LDA": -2.7, "HSE06": 1.2, "methods_agree_on_the_sign": "too close to tell"}, "the tetragonal (P4₂/nmc) phase's energy over the polar phase's, in meV per formula unit": {"r²SCAN+rVV10": -27.3, "r²SCAN": -28.2, "PBEsol": -24.1, "LDA": -20.5, "HSE06": -30.5, "methods_agree_on_the_sign": "yes"}, "the polar phase's gap, in eV": {"r²SCAN+rVV10": -2.25, "r²SCAN": -2.19, "PBEsol": -1.99, "LDA": -2.06, "HSE06": -2.39, "methods_agree_on_the_sign": "yes"}, "the polar phase's last filled and first empty levels, in eV": {"HSE06": [0.1, -2.29]}}, "phases": {"polar orthorhombic (Pca2₁)": {"search": "PET-MAD relaxed 51 starts, of which 51 kept this phase, and r²SCAN+rVV10 refined 3.", "r²SCAN+rVV10": {"a_b_c_A": [5.286, 5.074, 5.099], "volume_per_cation_site_A3": 34.19, "by_element": {"Sr": {"coordination": 6.8, "bond_A": 2.389, "bader_charge_e": 1.59}, "Zr": {"coordination": 6.6, "bond_A": 2.144, "bader_charge_e": 2.69}, "Mo": {"coordination": 5.8, "bond_A": 1.953, "bader_charge_e": 2.85}, "O": {"coordination": 3.3, "bond_A": 2.134, "bader_charge_e": -1.33}}, "mean_anion_shifts_from_fluorite_A": {"tetragonal_along_a": 0.361, "polar_along_c": 0.281, "antipolar_along_c": 0.276}, "rms_shift_from_the_pure_phase_A": 0.1}, "r²SCAN": {"a_b_c_A": [5.308, 5.086, 5.115]}, "PBEsol": {"a_b_c_A": [5.27, 5.064, 5.087]}, "LDA": {"a_b_c_A": [5.222, 5.028, 5.046]}, "gap_eV": {"r²SCAN+rVV10": 2.15, "r²SCAN": 2.21, "PBEsol": 1.88, "LDA": 1.84, "HSE06": 3.13}}, "monoclinic (P2₁/c)": {"search": "PET-MAD relaxed 51 starts, of which 51 kept this phase, and r²SCAN+rVV10 refined 2.", "r²SCAN+rVV10": {"a_b_c_A": [5.28, 5.136, 5.245], "angles_deg": [90.0, 90.0, 98.9], "volume_per_cation_site_A3": 35.13, "by_element": {"Sr": {"coordination": 6.8, "bond_A": 2.375, "bader_charge_e": 1.58}, "Zr": {"coordination": 6.7, "bond_A": 2.142, "bader_charge_e": 2.68}, "Mo": {"coordination": 5.9, "bond_A": 1.959, "bader_charge_e": 2.84}, "O": {"coordination": 3.3, "bond_A": 2.135, "bader_charge_e": -1.32}}}, "r²SCAN": {"a_b_c_A": [5.331, 5.164, 5.239], "angles_deg": [90.0, 90.0, 99.3]}, "PBEsol": {"a_b_c_A": [5.291, 5.138, 5.224], "angles_deg": [90.0, 90.0, 99.5]}, "LDA": {"a_b_c_A": [5.23, 5.093, 5.193], "angles_deg": [90.0, 90.0, 99.3]}, "gap_eV": {"r²SCAN+rVV10": 2.07, "r²SCAN": 2.06, "PBEsol": 1.79, "LDA": 1.79, "HSE06": 3.03}, "last_filled_and_first_empty_levels'_shifts_from_the_polar_phase_eV": {"HSE06": [-0.04, -0.14]}}, "antipolar orthorhombic (Pbca)": {"search": "PET-MAD relaxed 51 starts, of which 51 kept this phase, and r²SCAN+rVV10 refined 2.", "r²SCAN+rVV10": {"a_b_c_A": [5.266, 5.043, 5.096], "volume_per_cation_site_A3": 33.84, "by_element": {"Sr": {"coordination": 6.8, "bond_A": 2.397, "bader_charge_e": 1.59}, "Zr": {"coordination": 6.7, "bond_A": 2.148, "bader_charge_e": 2.69}, "Mo": {"coordination": 6.3, "bond_A": 1.975, "bader_charge_e": 2.85}, "O": {"coordination": 3.3, "bond_A": 2.138, "bader_charge_e": -1.33}}}, "r²SCAN": {"a_b_c_A": [5.275, 5.057, 5.112]}, "PBEsol": {"a_b_c_A": [5.254, 5.033, 5.085]}, "LDA": {"a_b_c_A": [5.216, 4.997, 5.042]}, "gap_eV": {"r²SCAN+rVV10": 2.12, "r²SCAN": 2.13, "PBEsol": 1.85, "LDA": 1.85, "HSE06": 3.11}, "last_filled_and_first_empty_levels'_shifts_from_the_polar_phase_eV": {"HSE06": [-0.04, -0.06]}}, "tetragonal (P4₂/nmc)": {"search": "PET-MAD relaxed 51 starts, of which 51 kept this phase, and r²SCAN+rVV10 refined 2.", "r²SCAN+rVV10": {"a_b_c_A": [5.216, 5.109, 5.097], "volume_per_cation_site_A3": 33.96, "by_element": {"Sr": {"coordination": 7.9, "bond_A": 2.427, "bader_charge_e": 1.59}, "Zr": {"coordination": 6.6, "bond_A": 2.152, "bader_charge_e": 2.7}, "Mo": {"coordination": 4.0, "bond_A": 1.794, "bader_charge_e": 2.8}, "O": {"coordination": 3.2, "bond_A": 2.133, "bader_charge_e": -1.33}}, "rms_shift_from_the_pure_phase_A": 0.16, "share_of_Hf_and_Zr_with_eight_bonds_of_those_that_vacancies_allow": 0.93}, "r²SCAN": {"a_b_c_A": [5.245, 5.119, 5.109]}, "PBEsol": {"a_b_c_A": [5.192, 5.097, 5.085]}, "LDA": {"a_b_c_A": [5.117, 5.062, 5.045]}, "gap_eV": {"r²SCAN+rVV10": 2.73, "r²SCAN": 2.75, "PBEsol": 2.44, "LDA": 2.35, "HSE06": 3.74}, "last_filled_and_first_empty_levels'_shifts_from_the_polar_phase_eV": {"HSE06": [-0.16, 0.44]}}, "non-polar orthorhombic (Pbcn)": {"search": "PET-MAD relaxed 27 starts, of which 0 kept this phase, and r²SCAN+rVV10 refined 2.", "not_found": "In r²SCAN+rVV10 it relaxed to a structure nearer to the tetragonal phase. It ended 0.16 Å rms from the pure tetragonal phase, with 0 atoms over 0.7 Å from its sites, and 7% of the way to the polar phase. That end lies at -0.5 meV per formula unit from the polar phase."}}, "r²SCAN+rVV10_structure_of_the_polar_phase": {"cell_A": [[10.571, 0.0, 0.0], [0.0, 10.148, 0.0], [0.0, 0.0, 10.199]], "fractional_positions": {"Sr": "0.0095 0.0045 0.0024", "Zr": "0.0173 0.0088 0.4995; 0.9837 0.2430 0.2519; 0.9866 0.2396 0.7506; 0.0136 0.5076 0.0002; 0.0143 0.5096 0.5003; 0.9809 0.7456 0.2553; 0.9834 0.7403 0.7490; 0.2350 0.0131 0.2510; 0.2348 0.0069 0.7473; 0.2617 0.2378 0.9913; 0.2656 0.2415 0.5009; 0.2345 0.5072 0.7518; 0.2709 0.7440 0.9958; 0.2636 0.7438 0.5023; 0.5146 0.0087 0.0008; 0.5158 0.0049 0.5002; 0.4909 0.2405 0.2544; 0.4853 0.2390 0.7507; 0.5161 0.5076 0.9981; 0.5164 0.5040 0.5020; 0.4844 0.7443 0.2467; 0.4868 0.7399 0.7476; 0.7362 0.0117 0.2483; 0.7353 0.0085 0.7516; 0.7645 0.2433 0.0015; 0.7678 0.2411 0.5031; 0.7330 0.5115 0.2504; 0.7355 0.5066 0.7487; 0.7670 0.7395 0.9958; 0.7628 0.7431 0.5016", "Mo": "0.2319 0.5124 0.2491", "O": "0.1407 0.1616 0.1348; 0.1168 0.1471 0.3777; 0.1345 0.1422 0.6219; 0.1304 0.1560 0.8651; 0.0719 0.4236 0.1949; 0.1891 0.4155 0.4166; 0.0701 0.4067 0.6739; 0.1840 0.4125 0.9337; 0.1479 0.6376 0.1338; 0.1145 0.6429 0.3749; 0.1367 0.6409 0.6257; 0.1154 0.6415 0.8785; 0.0763 0.9059 0.2069; 0.1900 0.9149 0.4390; 0.0672 0.9076 0.6786; 0.1965 0.9011 0.9167; 0.3842 0.1208 0.1260; 0.3672 0.1074 0.3765; 0.3853 0.1075 0.6240; 0.3694 0.1013 0.8747; 0.3107 0.3683 0.1911; 0.4340 0.3392 0.4310; 0.3169 0.3407 0.6790; 0.4298 0.3414 0.9300; 0.3824 0.6033 0.1278; 0.3510 0.6016 0.3659; 0.3856 0.6049 0.6207; 0.3686 0.6056 0.8728; 0.3225 0.8479 0.1728; 0.4337 0.8355 0.4275; 0.3214 0.8389 0.6772; 0.4418 0.8353 0.9307; 0.6318 0.1458 0.1263; 0.6165 0.1431 0.3764; 0.6356 0.1422 0.6258; 0.6113 0.1432 0.8770; 0.5645 0.4075 0.1779; 0.6836 0.4066 0.4275; 0.5676 0.4063 0.6780; 0.6801 0.4079 0.9277; 0.6327 0.6437 0.1258; 0.6079 0.6409 0.3761; 0.6349 0.6411 0.6252; 0.6184 0.6428 0.8740; 0.5677 0.9116 0.1813; 0.6829 0.9089 0.4281; 0.5669 0.9080 0.6772; 0.6841 0.9125 0.9314; 0.8718 0.1212 0.1371; 0.8677 0.1073 0.3790; 0.8871 0.1053 0.6256; 0.8541 0.1215 0.8674; 0.8233 0.3552 0.1761; 0.9355 0.3420 0.4306; 0.8199 0.3420 0.6773; 0.9393 0.3381 0.9346; 0.8878 0.6129 0.1245; 0.8612 0.6078 0.3758; 0.8846 0.6057 0.6237; 0.8663 0.5902 0.8747; 0.8205 0.8471 0.1748; 0.9329 0.8384 0.4337; 0.8146 0.8404 0.6766; 0.9228 0.8200 0.9161"}}, "run_times": ["one phase's search with PET-MAD, and its r²SCAN+rVV10 relaxations in our DFT code, 20 runs (96 atoms): 155 to 793 s each on 8 vCPUs (AMD EPYC, AMD EPYC 9755, Intel Xeon).", "tighter r²SCAN+rVV10 relaxations of the phases in our DFT code, 12 runs (96 atoms): 52 to 74 s each on 8 vCPUs (AMD EPYC 9755, Intel Xeon 6975P-C).", "r²SCAN+rVV10 single points in our DFT code, with a search for lower electronic states and Bader charges (96 atoms): 1,598 s on 8 vCPUs (AMD EPYC 9755).", "the phases, bands and saddle relaxed again in r²SCAN, in our DFT code, with steps from PET-MAD (96 atoms): 3,083 s on 8 vCPUs (AMD EPYC 9755).", "tighter r²SCAN relaxations of the phases in our DFT code (96 atoms): 191 s on 8 vCPUs (AMD EPYC 9755).", "r²SCAN single points in our DFT code, with a search for lower electronic states (96 atoms): 605 s on 8 vCPUs (AMD EPYC 9755).", "the phases, bands and saddle relaxed again in PBEsol, in our DFT code, with steps from PET-MAD (96 atoms): 1,257 s on 8 vCPUs (AMD EPYC 9755).", "tighter PBEsol relaxations of the phases in our DFT code (96 atoms): 177 s on 8 vCPUs (AMD EPYC 9755).", "PBEsol single points in our DFT code, with a search for lower electronic states (96 atoms): 155 s on 8 vCPUs (AMD EPYC 9755).", "the phases, bands and saddle relaxed again in LDA, in our DFT code, with steps from PET-MAD (96 atoms): 1,695 s on 8 vCPUs (AMD EPYC 9755).", "tighter LDA relaxations of the phases in our DFT code (96 atoms): 114 s on 8 vCPUs (AMD EPYC 9755).", "LDA single points in our DFT code, with a search for lower electronic states (96 atoms): 155 s on 8 vCPUs (AMD EPYC 9755).", "HSE06 single points in our DFT code, with a search for lower electronic states (96 atoms): 58 s on one H100.", "r²SCAN+rVV10 single points in our DFT code, with a search for lower electronic states, 2 runs (96 atoms): 174 to 191 s each on 8 vCPUs (AMD EPYC 9755)."]}